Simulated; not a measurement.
{"formula": "La2Rh2Ir3B4", "space_group": "Fmmm", "property": "electric field gradients and quadrupole couplings", "method": {"name": "r²SCAN", "program": "dft", "known_error": "These runs use's own PAW data, which differ from the ground state's."}, "notes": ["The gradients are for atoms at rest. Vzz is the tensor's principal value of largest size. A coupling is the size of eQVzz/h, for the isotope's tabulated quadrupole moment Q (Stone, IAEA, INDC(NDS)-0833, 2021). A site's number counts its element's sites in the structure's order.", "Spin–orbit coupling is left out, which can move the gradients at and beside Ir. In our tests it moved some heavy elements' by next to nothing, and Bi's in Bi₂Se₃ by over half."], "caution": "Some of these results are doubtful; see the notes after them.", "values": {"sites": {"La": {"Vzz_1e21_V_per_m2": 21.4, "asymmetry": 0.87, "isotope": "139La", "quadrupole_coupling_size_MHz": 106, "highest_NQR_line_MHz": 20.9}, "Rh": {"Vzz_1e21_V_per_m2": 5.11, "asymmetry": 0.19}, "Ir1": {"Vzz_1e21_V_per_m2": -22.4, "asymmetry": 0.93, "Vzz_axis": "along c", "isotope": "191Ir", "quadrupole_coupling_size_MHz": 442, "highest_NQR_line_MHz": 251}, "Ir2": {"Vzz_1e21_V_per_m2": 17.5, "asymmetry": 0.24, "Vzz_axis": "along b", "isotope": "191Ir", "quadrupole_coupling_size_MHz": 346, "highest_NQR_line_MHz": 175}, "B": {"Vzz_1e21_V_per_m2": 0.79, "asymmetry": 0.64, "isotope": "11B", "quadrupole_coupling_size_MHz": 0.779, "highest_NQR_line_MHz": 0.415}}}, "structure": {"cell": {"a": 5.523, "b": 10.11, "c": 11.336}, "sites": [["La", "8i", 0, 0, 0.3583], ["Rh", "8e", 0.25, 0.25, 0], ["Ir", "4a", 0, 0, 0], ["Ir", "8f", 0.25, 0.25, 0.25], ["B", "16m", 0, 0.1602, 0.131]], "relaxed_in": "r²SCAN", "starting_structure": "a calculated one from the Open Quantum Materials Database"}, "ground_state": {"method": "r²SCAN", "program": "dft", "energy_above_hull_meV_per_atom": 0, "magnetic_order": "none"}, "notes_on_the_results": {"notes": ["By Löwdin's projections in the DFT code, Ir1's d orbitals hold 7.81 electrons, and dxy + dx²−y² − (dxz + dyz)/2 − dz² is +0.05, with z along the axis of Vzz; Ir2's d orbitals hold 7.79 electrons, and dxy + dx²−y² − (dxz + dyz)/2 − dz² is −0.30, with z along the axis of Vzz. These counts move charge from anions to cations, so they compare only between sites with like neighbours, and to about 0.03 electron. A positive imbalance makes Vzz more positive, but uneven p orbitals, which aren't counted, often outweigh it.", "The gradient at Ir1 and Ir2 is less sure than the known error says.", "At La, Rh and B, a coarser mesh of k-points may change the gradient by up to a quarter, or by 0.04 × 10²¹ V/m² where it is small.", "Where the asymmetry is near 1, Vzz's sign and axis say little."]}, "run_times": {"this_property": ["r²SCAN single point with electric field gradients (11 atoms, 1,372 k-points): 1.9 min on 4 vCPUs (Intel Xeon).", "r²SCAN single point with electric field gradients on a coarser k-mesh as a check (11 atoms, 640 k-points): 59 s on 4 vCPUs (Intel Xeon).", "r²SCAN single point (11 atoms, 640 k-points): 17 s on 16 vCPUs (AMD EPYC).", "Together these used 16 vCPU-minutes."]}}